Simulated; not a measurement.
{"formula": "NaGaHfBr6", "space_group": "P-31c", "property": "electric field gradients and quadrupole couplings", "method": {"name": "r²SCAN+rVV10", "program": "dft", "known_error": "In our tests on 74 crystals, 83 quadrupole couplings of various elements lay typically 10% from the measured ones, and within 25% four times in five, though small ones can be far off."}, "notes": ["The gradients are for atoms at rest. Vzz is the tensor's principal value of largest size. A coupling is the size of eQVzz/h, for the isotope's tabulated quadrupole moment Q (Stone, IAEA, INDC(NDS)-0833, 2021).", "Spin–orbit coupling is left out, which can move the gradients at and beside Hf. In our tests it moved some heavy elements' by next to nothing, and Bi's in Bi₂Se₃ by over half.", "The remaining notes are on the crystal's structure and ground state.", "The gap of a halide in r²SCAN+rVV10 is typically 25 to 35% too narrow, by our tests."], "structure": {"cell": {"a": 7.153, "c": 12.713}, "sites": [["Na", "2c", "1/3", "2/3", 0.25], ["Ga", "2b", 0, 0, 0], ["Hf", "2d", "2/3", "1/3", 0.25], ["Br", "12i", 0.0305, 0.3752, 0.6302]], "relaxed_in": "r²SCAN+rVV10", "starting_structure": "a calculated one from the Alexandria database"}, "values": {"sites": {"Na": {"Vzz_1e21_V_per_m2": 0.161, "asymmetry": 0.0, "isotope": "23Na", "quadrupole_coupling_size_MHz": 0.405, "highest_NQR_line_MHz": 0.202}, "Ga": {"Vzz_1e21_V_per_m2": 0.169, "asymmetry": 0.0, "isotope": "69Ga", "quadrupole_coupling_size_MHz": 0.699, "highest_NQR_line_MHz": 0.349}, "Hf": {"Vzz_1e21_V_per_m2": -0.4, "asymmetry": 0.0, "isotope": "177Hf", "quadrupole_coupling_size_MHz": 32.6, "highest_NQR_line_MHz": 6.99}, "Br": {"Vzz_1e21_V_per_m2": 16.4, "asymmetry": 0.47, "Vzz_axis": "towards a neighbouring Hf", "isotope": "79Br", "quadrupole_coupling_size_MHz": 122, "highest_NQR_line_MHz": 63.3}}}, "ground_state": {"method": "r²SCAN+rVV10", "program": "dft", "energy_above_hull_meV_per_atom": 46, "magnetic_order": "none"}, "notes_on_the_results": {"notes": ["By Löwdin's projections, Br's p orbital along the axis of Vzz holds 1.69 electrons, and the two across it 1.85 each on average. These counts move charge from anions to cations, so they compare only between sites with like neighbours, and to about 0.03 electron. In our tests an imbalance of under 0.2 electron followed the gradient poorly."]}, "run_times": {"this_property": ["r²SCAN+rVV10 single point with electric field gradients (18 atoms, 75 k-points): 48 s on 4 vCPUs (Intel Xeon).", "r²SCAN+rVV10 single point (18 atoms, 75 k-points): 40 s on 4 vCPUs (Intel Xeon).", "Together these used 5.9 vCPU-minutes."]}}